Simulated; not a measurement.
{"formula": "Ti3Sn", "space_group": "Cmcm", "property": "surface energy and work function", "of": {"face": "(0 1 0)", "termination": "Sn, with Ti at 0.28 Å beneath it as cut"}, "method": {"name": "r²SCAN on a slab", "program": "dft", "known_error": "In our r²SCAN tests on four faces of Fe and Ni, work functions were 0.25 to 1.0 eV too low, and Fe's mean surface energy matched measurement; other magnets' are untested."}, "notes": ["The slab was started in the crystal's magnetic order, and no other was tried at the face.", "The surface stress is rough: in our test on one face of a metal, it went from 0.8 to 1.9 N/m with the mesh and the thickness.", "The moments are sizes, for each element's outermost atoms, however deep those lie. Each is within a sphere whose radius is about 0.4 of its atom's shortest bond, so a change in that bond at the face changes the value by that alone.", "The cut breaks 27.5 Ti–Sn (2.87 to 3.04 Å) and 13.8 Ti–Ti (3.05 Å) bonds per nm², for the two new faces together.", "The slab is bare and stoichiometric. A learned potential (PET-OMat) chose its cut and starting positions, from which r²SCAN relaxed it. A reconstruction may have been missed, and no other thickness was tried.", "The values leave out spin–orbit coupling.", "The remaining notes are on the crystal's structure and ground state.", "r²SCAN can give a metal moments that are too large, or that the real one lacks, and can choose the wrong order."], "caution": "The crystal's structure or ground state is in some doubt; see the notes after the results.", "values": {"surface_energy_J_per_m2": 1.49, "work_function_eV": 4.39, "tensile_surface_stress_averaged_over_directions_N_per_m": 1.1, "outer_atoms_move_out_from_slab_middle_A": {"Sn": 0.07}, "moment_within_spheres_of_topmost_atoms_μB": {"Ti": 1.3}, "their_moment_within_spheres_in_the_crystal_μB": {"Ti": 0.95}}, "structure": {"cell": {"a": 6.152, "b": 9.91, "c": 4.728}, "sites": [["Ti", "4c", 0, 0.1392, 0.25], ["Ti", "8g", 0.2408, 0.4086, 0.25], ["Sn", "4c", 0, 0.6675, 0.25]], "relaxed_in": "r²SCAN", "starting_structure": "a calculated one from the Materials Project", "slab": {"atoms": 32, "thickness_A": 19.8, "surface_cell": {"a": 4.73, "b": 6.15, "gamma": 90.0}}}, "ground_state": {"method": "r²SCAN", "program": "dft", "energy_above_hull_meV_per_atom": 0, "magnetic_order": "antiferromagnetic"}, "notes_on_the_results": {"notes": ["The remaining notes are on the crystal's structure and ground state.", "The crystal's relaxation began in space group P6_3/mmc with 8 atoms in the primitive cell, and didn't keep that symmetry.", "Against the structure on which the magnetic orders were first compared, the lowest one's relaxation strains the crystal by up to 4.4% and shifts atoms by up to 0.26 Å."]}, "run_times": {"this_property": ["The learned potential PET-OMat, first guess at the structure, which DFT may not use (16 atoms): 6 s on 4 vCPUs (Intel Xeon).", "The learned potential PET-OMat, screening and relaxations of candidate slabs, 3 runs (at most 96 atoms): from 38 s (1 face) to 1.9 min (12 faces) on 16 vCPUs (Intel Xeon), summing to 3.6 min.", "r²SCAN relaxation in a fixed cell, 2 runs (32 atoms, spin-polarised, cell with vacuum): 10 min (32 k-points, 9 steps) and 22 min (48 k-points, 7 steps) on 16 vCPUs (AMD EPYC).", "r²SCAN relaxation in a fixed cell (48 atoms, 24 k-points, spin-polarised, cell with vacuum, 4 steps): 2.1 h on 32 vCPUs (Intel Xeon).", "r²SCAN single point, 6 runs (spin-polarised): from 91 s (16 atoms, 756 k-points) to 13 min (48 atoms, 54 k-points, cell with vacuum) on 16 vCPUs, summing to 33 min.", "r²SCAN relaxation in a fixed cell, with its SCF unconverged (48 atoms, 24 k-points, spin-polarised, cell with vacuum): 14 min on 16 vCPUs (AMD EPYC).", "Together these used 91 vCPU-hours.", "These runs were for 3 cuts of its faces together."]}}